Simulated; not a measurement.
{"formula": "Ca3Mg7Zn4", "space_group": "C2/m", "property": "orbital make-up of the electronic states", "method": {"name": "r²SCAN, with Löwdin's projections of the states", "program": "our DFT code", "known_error": "In our tests on 61 crystals, our DFT code and VASP agreed within 0.05 eV on a centre and 1 point on a share nine times in ten, but another choice of orbitals often changes a share by 10 to 60% of itself, and typically moves a centre by 0.1 eV, or by 0.3 for an early metal's d and 0.7 for a metal's p."}, "notes": ["Our DFT code projects the states on free atoms' orbitals, made orthogonal by Löwdin's method, and our own script averages over energy, so counts and shares are approximate.", "A shell's centre is the mean energy of the middle 80% of its filled states, over all its element's atoms, and its marks are the means around their 10% and 90% points. Its count includes its share of the bonds, so a formally empty shell has one too.", "In our tests against measurement (in arXiv:1505.05245 and arXiv:2007.11150), r²SCAN put the d states of Zn and Cd 1.6 to 3.2 eV too high.", "Energies are from the Fermi level, and states are counted down to −17 eV. A shell may have gaps between its marks, so its centre is a mean and needn't be a level. Weight in a distant band can pull a mark far out, and the centre too.", "Densities of states are of both spins, and are converged to about 5%, except beside narrow peaks and in dips. Those at the Fermi level are averaged over about 0.1 eV, so beside a steep edge they take in its tail.", "The empty d shell of Ca is projected on for the shares, and not for the counts.", "The d shell of Ca is wide enough to take in part of the neighbours' states, so its weight at the Fermi level can be too high."], "caution": "Some of these results are doubtful; see the notes after them.", "structure": {"cell": {"a": 16.77, "b": 4.458, "c": 10.658, "beta": 124.95}, "sites": [["Ca", "2a", 0, 0, 0], ["Ca", "4i", 0.3071, 0, 0.2963], ["Mg", "2c", 0, 0, 0.5], ["Mg", "4i", 0.1647, 0, 0.4261], ["Mg", "4i", 0.3192, 0, 0.9856], ["Mg", "4i", 0.4897, 0, 0.7041], ["Zn", "4i", 0.112, 0, 0.8233], ["Zn", "4i", 0.3374, 0, 0.7395]], "relaxed_in": "r²SCAN", "starting_structure": "a calculated one from the Alexandria database"}, "values": {"filled_shells": {"Zn 3d": {"electrons_per_atom": 10.0, "centre_eV": -7.37, "lower_mark_eV": -7.4, "upper_mark_eV": -7.3}}, "states_at_the_fermi_level_per_eV_per_atom": 0.58, "mean_states_per_eV_per_atom_in_ranges_from_the_fermi_level": {"−1.5 to 0 eV": 0.46, "−0.3 to 0 eV": 0.55, "0 to 0.3 eV": 0.57, "0 to 1.5 eV": 0.47}, "shares_at_the_fermi_level_percent": {"Ca 3d": 30, "the rest": 70}, "states_at_the_fermi_level_per_eV_per_atom_of_its_element": {"Ca 3d": 0.81, "Zn 3d": 0.005}}, "ground_state": {"method": "r²SCAN", "program": "our DFT code", "energy_above_hull_meV_per_atom": 21, "magnetic_order": "none"}, "notes_on_the_results": {"notes": ["Within 1.5 eV of the Fermi level the density of states, per eV and atom and averaged over about 0.1 eV, is highest (0.59) at +0.10 eV. Within 1.5 eV of the Fermi level it is lowest (0.34) at the lower end of that range.", "The rest of the states lies in shells that aren't named, such as most elements' outer s, or in no orbital, as between the atoms. At the Fermi level it is so large that the named shells are a poor description. Most metals' empty p shells aren't projected on, so their neighbours' counts and shares take in part of that weight."]}, "run_times": {"this_property": ["Our DFT code, r²SCAN single point with density of states, 2 runs (14 atoms, 9×9×9 k-mesh, 16×16×16 k-mesh for the density of states): 3.3 to 3.4 min each on 16 vCPUs (AMD EPYC).", "Of these, the runs added for the analysis of the shells (methods run: r²SCAN) used 52 vCPU-minutes.", "Of these, the runs added for the analysis of the Fermi level (methods run: r²SCAN) used 54 vCPU-minutes.", "A calculation may also rest on runs that weren't added for it."]}}